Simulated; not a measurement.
{"material": "amorphous SiO₂/largely crystalline HfO₂ with an oxide layer of 75% Th and 25% B", "family": "dipole layers between amorphous silica and largely crystalline hafnia", "design": {"dopant": "B", "codopant": "Th", "share": 75}, "added_cations_1e14_per_cm2": {"B": 1.81, "Th": 5.44}, "method": "Learned potentials made this structure. NEP89 quenched the two films, and PET-MAD relaxed them, and then, with every mass set to 25 u, melted the middle of the stack at 5000 K, held it at 3200 K for 4.5 ps, cooled it to 1400 K in 9 ps and then to 100 K, and relaxed it. r²SCAN at 500 eV (PAW, Γ point, dipole correction) then relaxed it for up to 12 steps, towards 0.12 eV/Å. Atoms tagged 0 stayed where the potentials put them, and those tagged 2 moved as one body. The undoped stacks' and crystalline oxides' values were calculated beforehand in the DFT code, with the same PAW files. A threshold shift is the vacuum step of a blank, which is the same stack with a layer of HfO₂, less this stack's.", "check_against_measurements": "This method missed its check: for six elements, differences between mean shifts were 0.32 V off, where 0.25 was allowed and predicting no change gives 0.44. That supports a large change's direction, and not its size. The other quantities are unchecked. No measured shift was compared for B. No measured shift was compared for Th.", "limits": "There is no silicon channel, gate metal or fixed charge, and the layer was put at the interface by hand. The potentials have no explicit long-range electrostatics. PET-MAD's energies favour large dipoles more than r²SCAN's do, so it probably exaggerates differences between layers. The slab's free faces can set its gap. The melt's height is fixed by an assumed volume for each oxide, which the added thickness mostly repeats.", "note": "This is one small glass. Its step scatters from glass to glass by 0.6 to 1.2 V, depending on the layer, so only the mean of many is a prediction. A state's shares are as the DFT code divides it among the atoms, and another division would give other shares.", "zero_of_the_shifts": "The blank only adds HfO₂ to HfO₂, which should shift nothing, yet its vacuum step lies 0.26 ± 0.05 V from that of the stack with no layer, for an unknown cause. So the zero of these shifts is unsure by about that much, and those from the blank were mostly more negative than the measured ones.", "threshold_shift_of_all_cells_V": {"mean": -0.376, "standard_error": 0.064, "cells": 128, "mean_from_the_stack_with_no_layer": -0.111}, "r2SCAN": {"vacuum_step_hafnia_less_silica_eV": -0.905, "slab_gap_eV": 4.239, "highest_filled_state_shares": {"O": 0.88, "Si": 0.01, "Hf": 0.0, "B": 0.0, "Th": 0.11}, "lowest_empty_state_shares": {"O": 0.4, "Si": 0.0, "Hf": 0.59, "B": 0.0, "Th": 0.01}, "threshold_shift_V": -0.461, "largest_force_left_eV_per_angstrom": 0.447, "dopants": {"B": {"effective_coordination_number": 2.98, "oxygen_bond_angstrom": 1.379, "share_of_its_oxygens_on_Si": 0.0, "share_of_its_oxygens_on_Hf": 0.5}, "Th": {"effective_coordination_number": 5.11, "oxygen_bond_angstrom": 2.3, "share_of_its_oxygens_on_Si": 0.37, "share_of_its_oxygens_on_Hf": 0.48}}, "Si_O_Si_bridges": 43, "oxygens_on_one_Si": 10, "O_O_bonds": 0}, "structure_from_the_learned_potentials": {"cell_angstrom": [10.5, 10.5, 29.0], "elements": "O O O O O Si Si O Si Si Si Si O O O O O O Si O O O Si O Si Si O Si Si O O O O O O Si O O O O Si O O O O Si Si Si O O O Si Si Si O O O O O O O Si O O O Si O O Si Si O O Hf O O O Hf Hf O O O O Hf O O Hf O O Hf O Hf O O O Hf O O O O O Hf Hf O O O O O O O Hf O O O O O O O Hf Hf Hf Hf O O O O O Hf O O Hf Hf O O Hf Hf O O Hf Hf O Hf Hf O O B O B O O O Th Th O O O O Th O Th O O O Th O O O Th", "tags": "00011101110100101100001110110011101000110001010010101100001001111000111112211211212111211122221112222112222221121112112221112222221211211211122111111111111111111111111", "positions_angstrom": [[0.65, 7.372, 8.48], [7.923, 1.244, 8.709], [8.606, 9.774, 5.696], [10.26, 2.725, 12.839], [2.962, 0.006, 10.608], [7.826, 6.884, 9.846], [7.054, 9.508, 6.138], [6.636, 7.628, 10.649], [8.21, 2.817, 9.096], [5.44, 6.813, 11.342], [3.577, 5.791, 7.071], [4.217, 8.921, 12.999], [9.646, 9.429, 8.003], [1.666, 3.479, 5.144], [9.039, 7.912, 10.024], [0.365, 2.667, 7.242], [0.3, 7.766, 12.93], [1.809, 6.451, 11.062], [6.63, 6.561, 6.874], [2.725, 1.775, 6.765], [2.504, 6.864, 6.471], [7.392, 6.573, 8.318], [9.062, 0.121, 16.501], [9.52, 2.882, 10.083], [7.184, 4.408, 11.236], [6.426, 0.661, 8.446], [5.526, 0.461, 9.77], [0.072, 2.477, 11.283], [10.016, 9.482, 6.435], [9.395, 3.806, 5.371], [6.957, 3.378, 9.986], [8.223, 5.518, 10.61], [4.902, 10.149, 12.193], [0.58, 0.2, 6.252], [7.636, 3.63, 12.531], [1.262, 1.297, 7.255], [8.175, 3.65, 7.684], [7.003, 2.709, 5.444], [4.18, 2.12, 11.324], [4.217, 6.911, 10.299], [0.353, 3.848, 6.095], [1.536, 0.612, 8.684], [5.041, 6.431, 7.162], [8.267, 0.832, 13.521], [3.737, 4.37, 6.325], [1.77, 7.223, 12.547], [5.783, 1.675, 5.754], [3.136, 2.977, 5.76], [0.191, 4.111, 15.356], [4.432, 2.27, 5.027], [1.183, 0.405, 13.98], [7.929, 3.869, 6.097], [3.004, 5.834, 10.122], [1.438, 0.089, 10.184], [6.676, 9.743, 7.711], [6.801, 7.912, 5.969], [5.627, 1.62, 7.388], [6.175, 0.134, 5.312], [5.112, 7.507, 12.799], [0.434, 5.36, 6.712], [0.163, 8.031, 6.018], [10.252, 8.484, 9.172], [0.752, 9.137, 10.244], [5.89, 5.304, 11.669], [2.753, 8.554, 12.459], [0.928, 6.899, 6.925], [2.892, 5.455, 8.502], [7.207, 5.324, 5.987], [4.428, 0.584, 10.948], [2.985, 3.196, 11.608], [3.517, 4.519, 10.878], [1.562, 2.958, 10.821], [10.484, 2.395, 18.42], [1.538, 0.162, 21.96], [10.282, 8.267, 23.97], [0.32, 0.828, 11.133], [6.618, 7.704, 18.225], [3.286, 1.579, 22.444], [10.412, 7.373, 16.497], [10.433, 1.361, 20.245], [6.787, 0.209, 23.915], [5.151, 1.237, 18.195], [10.284, 6.827, 22.447], [1.505, 6.46, 18.322], [10.029, 1.501, 16.476], [8.515, 5.478, 19.904], [5.034, 7.942, 22.157], [3.327, 9.251, 20.145], [1.572, 10.361, 19.857], [4.752, 9.214, 18.08], [5.035, 9.415, 23.545], [8.546, 5.414, 21.961], [3.285, 0.21, 23.917], [8.532, 7.94, 22.159], [3.299, 2.594, 18.534], [3.401, 1.315, 20.219], [6.699, 1.296, 20.302], [6.781, 8.268, 23.973], [5.034, 2.693, 22.153], [6.786, 5.458, 23.916], [5.035, 4.165, 23.544], [1.478, 5.119, 19.812], [7.121, 4.91, 14.983], [10.288, 5.458, 23.92], [3.285, 5.46, 23.918], [3.286, 8.27, 23.971], [8.546, 0.162, 21.961], [1.537, 5.412, 21.961], [10.287, 0.208, 23.918], [10.358, 7.91, 18.442], [10.031, 4.116, 19.498], [8.535, 2.691, 22.158], [10.245, 9.308, 20.084], [1.659, 1.229, 18.332], [7.51, 0.669, 16.345], [1.534, 7.94, 22.16], [1.587, 9.03, 18.283], [3.21, 7.803, 18.607], [3.283, 6.83, 22.446], [6.782, 6.829, 22.447], [1.535, 9.415, 23.546], [6.731, 6.56, 20.33], [5.61, 2.31, 15.277], [3.354, 7.125, 16.499], [5.04, 0.166, 21.96], [10.287, 3.018, 23.968], [8.535, 9.414, 23.546], [6.783, 3.019, 23.97], [1.538, 2.69, 22.157], [1.537, 4.164, 23.545], [8.588, 0.035, 19.823], [3.287, 3.018, 23.97], [9.178, 9.735, 17.886], [5.02, 5.159, 19.865], [6.784, 1.581, 22.445], [10.337, 6.557, 20.297], [6.916, 9.333, 19.522], [8.538, 4.164, 23.545], [5.045, 10.411, 19.817], [7.664, 3.681, 16.96], [6.732, 2.618, 18.529], [10.286, 1.577, 22.444], [5.036, 5.415, 21.959], [4.993, 3.766, 18.32], [4.511, 3.064, 15.64], [1.607, 3.753, 18.106], [7.185, 4.833, 16.346], [8.551, 1.706, 18.632], [4.329, 4.416, 15.464], [2.712, 3.202, 13.182], [8.09, 2.757, 14.443], [1.331, 6.007, 15.837], [6.968, 4.089, 19.852], [3.171, 6.524, 20.296], [9.446, 9.647, 15.301], [3.221, 4.015, 20.055], [5.096, 6.526, 15.288], [2.35, 6.354, 13.803], [5.397, 10.463, 16.145], [6.372, 8.35, 16.312], [4.93, 6.664, 18.554], [3.457, 2.323, 16.275], [9.963, 9.875, 13.218], [8.513, 6.956, 18.497], [4.39, 9.149, 14.578], [6.628, 5.866, 17.028], [1.435, 2.378, 14.771]]}, "structure_after_r2SCAN": {"cell_angstrom": [10.5, 10.5, 29.0], "elements": "O O O O O Si Si O Si Si Si Si O O O O O O Si O O O Si O Si Si O Si Si O O O O O O Si O O O O Si O O O O Si Si Si O O O Si Si Si O O O O O O O Si O O O Si O O Si Si O O Hf O O O Hf Hf O O O O Hf O O Hf O O Hf O Hf O O O Hf O O O O O Hf Hf O O O O O O O Hf O O O O O O O Hf Hf Hf Hf O O O O O Hf O O Hf Hf O O Hf Hf O O Hf Hf O Hf Hf O O B O B O O O Th Th O O O O Th O Th O O O Th O O O Th", "tags": "00011101110100101100001110110011101000110001010010101100001001111000111112211211212111211122221112222112222221121112112221112222221211211211122111111111111111111111111", "positions_angstrom": [[0.65, 7.372, 8.48], [7.923, 1.244, 8.709], [8.606, 9.774, 5.696], [10.314, 2.694, 12.806], [2.876, -0.002, 10.649], [7.796, 6.897, 9.85], [7.054, 9.508, 6.138], [6.618, 7.613, 10.704], [8.194, 2.828, 9.087], [5.422, 6.782, 11.4], [3.577, 5.791, 7.071], [4.036, 8.811, 12.946], [9.646, 9.429, 8.003], [1.666, 3.479, 5.144], [8.991, 7.961, 10.016], [0.365, 2.667, 7.242], [0.128, 7.489, 12.582], [1.717, 6.274, 10.872], [6.63, 6.561, 6.874], [2.725, 1.775, 6.765], [2.504, 6.864, 6.471], [7.392, 6.573, 8.318], [9.147, -0.229, 16.001], [9.508, 2.952, 10.06], [7.181, 4.402, 11.176], [6.426, 0.661, 8.446], [5.491, 0.389, 9.729], [0.06, 2.467, 11.233], [10.016, 9.482, 6.435], [9.395, 3.806, 5.371], [6.903, 3.416, 9.9], [8.218, 5.529, 10.581], [4.826, 9.94, 12.063], [0.58, 0.2, 6.252], [7.708, 3.525, 12.356], [1.262, 1.297, 7.255], [8.175, 3.65, 7.684], [7.003, 2.709, 5.444], [4.224, 2.033, 11.3], [4.213, 6.827, 10.345], [0.353, 3.848, 6.095], [1.536, 0.612, 8.684], [5.041, 6.431, 7.162], [8.239, 0.633, 13.108], [3.737, 4.37, 6.325], [1.618, 6.967, 12.374], [5.783, 1.675, 5.754], [3.136, 2.977, 5.76], [0.525, 3.44, 15.749], [4.432, 2.27, 5.027], [1.049, 0.038, 13.401], [7.929, 3.869, 6.097], [3.023, 5.73, 10.107], [1.373, 0.102, 10.172], [6.676, 9.743, 7.711], [6.801, 7.912, 5.969], [5.627, 1.62, 7.388], [6.175, 0.134, 5.312], [5.069, 7.462, 12.864], [0.434, 5.36, 6.712], [0.163, 8.031, 6.018], [10.239, 8.472, 9.163], [0.712, 9.13, 10.257], [5.92, 5.287, 11.733], [2.655, 8.27, 12.35], [0.928, 6.899, 6.925], [2.892, 5.455, 8.502], [7.207, 5.324, 5.987], [4.394, 0.49, 10.908], [3.018, 3.101, 11.599], [3.559, 4.426, 10.873], [1.592, 2.858, 10.806], [10.72, 2.495, 17.649], [1.873, 0.119, 21.488], [10.617, 8.225, 23.498], [0.154, 0.83, 10.977], [6.986, 7.697, 17.898], [3.62, 1.536, 21.972], [10.706, 6.976, 16.163], [10.749, 1.339, 19.762], [7.122, 0.166, 23.443], [5.451, 1.174, 17.805], [10.618, 6.784, 21.975], [1.884, 6.451, 17.975], [10.179, 1.049, 15.868], [8.852, 5.438, 19.427], [5.369, 7.899, 21.685], [3.601, 9.23, 19.679], [1.84, 10.4, 19.334], [5.094, 9.134, 17.698], [5.37, 9.372, 23.073], [8.88, 5.371, 21.489], [3.619, 0.167, 23.445], [8.866, 7.897, 21.687], [3.622, 2.562, 18.132], [3.653, 1.274, 19.75], [7.041, 1.271, 19.862], [7.116, 8.225, 23.501], [5.369, 2.65, 21.681], [7.121, 5.415, 23.444], [5.37, 4.122, 23.072], [1.847, 5.073, 19.404], [7.356, 4.773, 14.779], [10.622, 5.416, 23.448], [3.62, 5.417, 23.446], [3.62, 8.227, 23.499], [8.881, 0.119, 21.489], [1.872, 5.369, 21.489], [10.622, 0.165, 23.446], [10.729, 7.814, 17.955], [10.325, 4.133, 18.859], [8.87, 2.648, 21.686], [10.611, 9.274, 19.596], [1.883, 1.288, 17.745], [7.667, 0.495, 15.927], [1.869, 7.897, 21.688], [1.92, 9.034, 17.754], [3.532, 7.774, 18.149], [3.618, 6.787, 21.974], [7.117, 6.786, 21.975], [1.87, 9.372, 23.074], [6.989, 6.536, 19.829], [5.788, 2.201, 14.822], [3.552, 6.962, 16.061], [5.374, 0.123, 21.488], [10.622, 2.975, 23.496], [8.87, 9.371, 23.074], [7.118, 2.976, 23.498], [1.872, 2.648, 21.685], [1.872, 4.121, 23.074], [8.984, -0.011, 19.361], [3.622, 2.975, 23.498], [9.339, 9.517, 17.435], [5.364, 5.127, 19.373], [7.119, 1.538, 21.973], [10.691, 6.47, 19.865], [7.204, 9.32, 19.172], [8.873, 4.121, 23.073], [5.349, 10.343, 19.399], [8.117, 3.48, 16.623], [7.07, 2.526, 18.192], [10.621, 1.534, 21.972], [5.371, 5.372, 21.487], [5.342, 3.691, 17.867], [4.671, 2.892, 15.244], [2.078, 3.84, 17.743], [7.66, 4.687, 16.117], [8.905, 1.603, 18.133], [4.454, 4.241, 15.2], [2.754, 3.015, 13.172], [8.177, 2.49, 14.172], [1.716, 5.573, 15.684], [7.296, 4.047, 19.447], [3.595, 6.488, 19.826], [9.335, 9.215, 14.832], [3.623, 3.969, 19.682], [5.496, 6.262, 15.254], [2.124, 5.977, 13.539], [5.528, 10.391, 15.782], [6.574, 8.174, 15.913], [5.249, 6.554, 17.899], [3.711, 2.069, 15.882], [9.727, 9.509, 12.71], [8.868, 7.066, 18.249], [4.065, 9.365, 14.447], [7.29, 5.714, 16.92], [1.534, 1.748, 14.542]]}, "run_times": ["melt and quench of 2 cells with the learned potential PET-MAD, 64 runs (167 atoms): 2,367 to 5,486 s each on 4 vCPUs (AMD EPYC, Intel Xeon).", "r²SCAN relaxation, 128 runs (167 atoms): 151 to 1,305 s each on 16 vCPUs (AMD EPYC, Intel Xeon).", "HSE06 single point, 4 runs (167 atoms): 779 to 1,494 s each on 16 vCPUs (AMD EPYC, Intel Xeon)."]}